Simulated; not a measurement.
{"formula": "PdPtCuAu", "space_group": "P4mm", "property": "Bader charges", "method": {"name": "r²SCAN, with Bader's analysis of the density", "program": "our DFT code", "known_error": "In our tests on over 100 crystals, our DFT code's and VASP's mean charges of an element differed by 0.01 e in the median, and by about 0.3 e at most, in perchlorates, where our DFT code's match a calculation with all the electrons."}, "notes": ["A Bader charge is not an oxidation state: in a salt it's usually smaller, and in an alloy it also counts how the atoms share the space.", "Our own script averages the atoms' charges, and gives any maximum of the density on a bond between two like atoms of a non-metal or metalloid to those atoms.", "Electrons between the atoms, as in an electride, count as an atom's unless the density has a maximum there.", "The values leave out spin–orbit coupling."], "structure": {"cell": {"a": 2.789, "c": 7.603}, "sites": [["Pd", "1a", 0, 0, 0], ["Pt", "1b", 0.5, 0.5, 0.2604], ["Cu", "1a", 0, 0, 0.4871], ["Au", "1b", 0.5, 0.5, 0.7284]], "relaxed_in": "r²SCAN", "starting_structure": "a calculated one from the Alexandria database"}, "values": {"mean_charges_e": {"Pd": 0.08, "Pt": -0.29, "Cu": 0.4, "Au": -0.19}, "mean_basin_volumes_Å3": {"Pd": 14.7, "Pt": 16.9, "Cu": 10.4, "Au": 17.2}}, "ground_state": {"method": "r²SCAN", "program": "our DFT code", "energy_above_hull_meV_per_atom": 43, "magnetic_order": "none"}, "run_times": {"this_property": ["Our DFT code, r²SCAN single point with Bader charges (4 atoms, 3,468 k-points): 43 s on 4 vCPUs (AMD EPYC)."]}}